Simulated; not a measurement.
{"formula": "InGa3N4", "space_group": "P3m1", "property": "point defect", "of": {"defect": "In on Ga's site", "site": ["Ga", "1b", "1/3", "2/3", 0.7387]}, "method": {"name": "r²SCAN supercell at one k-point, searched from several starting structures in PBEsol, corrected for its size, and set against HSE06's band edges", "program": "VASP 6.6.1, with our DFT code for the band edges and the permittivity, and pydefect 0.10.1 for the correction"}, "caution": "Some of these results are doubtful; see the notes after them.", "structure": {"cell": {"a": 3.267, "c": 10.718}, "sites": [["In", "1a", 0, 0, 0], ["Ga", "1a", 0, 0, 0.4997], ["Ga", "1b", "1/3", "2/3", 0.2605], ["Ga", "1b", "1/3", "2/3", 0.7387], ["N", "1a", 0, 0, 0.2031], ["N", "1a", 0, 0, 0.6814], ["N", "1b", "1/3", "2/3", 0.4422], ["N", "1b", "1/3", "2/3", 0.9181]], "relaxed_in": "r²SCAN", "starting_structure": "a calculated one from the Alexandria database"}, "values": {"host_band_gap_eV": 1.86, "stable_charges": [0], "transition_levels": [], "formation_energy_with_fermi_level_at_valence_band_top_eV": {"+1": 0.35, "0": 0.1}, "formation_energy_with_fermi_level_in_mid_gap_eV": 0.1, "growth_for_these_energies": {"chemical_potentials_from_elements_at_0_K_eV": {"In": 0.0, "Ga": -1.11}, "in_equilibrium_with": ["the phases into which the crystal would decompose, in its place", "elemental In", "solid GaN from the Materials Project", "solid InN from the Materials Project"]}}, "ground_state": {"method": "r²SCAN", "program": "our DFT code", "energy_above_hull_meV_per_atom": 64, "magnetic_order": "none"}, "notes_on_the_results": {"notes": ["Charges from +2 to −2 were calculated, in a supercell of 72 atoms whose images lie 9.8 Å apart. There, at one mean-value k-point, away from Γ, VASP relaxed 17 defect structures with PBEsol, and then, with r²SCAN, the best at each charge that the defect held. A relaxation stops, often at its first step in the second functional, once it is predicted to gain under 4 meV more in the first or 8 meV in the second, and that gain is counted. One that runs out of steps may have up to 50 meV left. The size correction (after Kumagai and Oba) uses a static permittivity of 10.8 to 11.2 by axis. Of three sites it is on the one that is lowest at a charge of 0, by 0.04 and 0.04 eV in PBEsol. Its other charges were started only there, and on another site its levels may differ.", "Aligned by the mean electrostatic potential, HSE06's valence-band top lies 0.54 eV below r²SCAN's, and its conduction-band bottom 0.26 eV above r²SCAN's, whose gap is 1.05 eV with the supercell's settings. Unless it is said below, a deep level stays put while those edges move, so its depth changes by that edge's shift.", "The defect is neutral at every Fermi level, with no level in the gap. No positive state was found to be stable in the gap (though the crossing (+1/0) lies only 0.25 eV inside the valence band).", "At a charge of 0, it has 4 N at 2.10 to 2.14 Å, where Ga had 4 N at 1.92 to 1.98 Å.", "By these energies the crystal can't form from N₂ at 1000 K and 1 bar (−1.03 eV for N), so, of the growths that its competing phases allow, the one that needs the least of that gas is taken, whether or not it is the best. These energies put the crystal 64 meV per atom above its competing phases of other formulas, so it is taken as level with them, which narrows the chemical potentials' range or fixes them.", "With the Fermi level at the valence-band top, the formation energy is 1.12 eV at a charge of +2. By these runs that charge is never stable, and in a larger cell the defect may not keep it.", "No growth is in equilibrium with so unstable a crystal. Its own atoms' chemical potentials are on average 0.06 eV higher than those that are used, and one element's may be many times that, which would shift the formation energies, but not the levels.", "At a charge of +1, where it isn't stable, the last carriers may be the band's own, which only so small a cell holds near the defect. An electron that might trap itself beside it wasn't sought. Only the nearest neighbours are listed, so longer bonds may be left out.", "The remaining notes are on the crystal's structure and ground state.", "At its size, the gap in r²SCAN is typically 20 to 40% too narrow, by our tests, and can be under half the real one."], "on_the_method": {"known_error": "This sort of defect wasn't checked systematically, but donors' levels deeper than 0.1 eV were 0.4 eV from measured ones on average, and anion vacancies' 0.6 eV; formation energies were 0.5 eV off for Schottky and Frenkel pairs, nearly all in halides, and a like calculation of neutral oxygen vacancies was 0.8 eV off."}}, "run_times": {"this_property": ["Our DFT code, r²SCAN single point (8 atoms, 144 k-points): 4 s on 4 vCPUs (AMD EPYC).", "Our DFT code, HSE06 single point (8 atoms, 192 k-points): 21 s on 16 vCPUs (AMD EPYC).", "Our DFT code, r²SCAN single point with band energies (8 atoms, 225 k-points, bands at 4 k-points): 5 s on 4 vCPUs (AMD EPYC).", "Our DFT code, r²SCAN DFPT Γ-point phonons, permittivity and Born charges with their ground state (8 atoms, 225 k-points, 972-point k-mesh for the density and further k-points of its own for the field's response): 68 s on 16 vCPUs (AMD EPYC).", "pydefect, finite-size charge corrections, 15 runs: 2 to 3 s each on 4 vCPUs (AMD EPYC), summing to 39 s.", "Its runs, timed or not, include those on the perfect crystal, and any on an element, but not those behind its hull of competing phases."]}}